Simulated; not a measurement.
{"formula": "NaSr3SbO6", "space_group": "R-3c", "property": "large polarons", "method": {"name": "r²SCAN, by Fröhlich's model and Feynman's solution of it, from the band masses, the Born charges and the vibrations at Γ", "program": "dft", "known_error": "In our tests on six simple semiconductors and halides, the electrons' coupling lay within 20% of the value that follows from measurements in five (listed by Devreese, arXiv:cond-mat/0004497) and was half of it in CuCl (whose measured phonon we took from memory), and holes, edges of d or f bands and compounds of Pb, Bi or Po weren't tested."}, "notes": ["Spin–orbit coupling is left out. Where an edge is made of the levels of Sb, other than s levels, it can change that carrier's mass severalfold, and the other values change with the mass.", "Masses are in electron masses, at the polar phonons' energy from each band edge, and α is the Fröhlich coupling. The model leaves out short-range forces, which can trap a carrier whatever its α.", "Here k is in the reciprocal vectors of the cell that is given.", "The remaining notes are on the crystal's structure and ground state.", "The gap in r²SCAN is typically 20 to 30% too narrow, by our tests."], "structure": {"cell": {"a": 9.777, "c": 11.587}, "sites": [["Na", "6a", 0, 0, 0.25], ["Sr", "18e", 0.3511, 0, 0.25], ["Sb", "6b", 0, 0, 0], ["O", "36f", 0.0249, 0.179, 0.4002]], "relaxed_in": "r²SCAN", "starting_structure": "a calculated one from the Materials Project"}, "values": {"electron_frohlich_coupling": 2.14, "electron_polaron_binding_meV": 125, "electron_polaron_mass_m_e": 0.62, "hole_frohlich_coupling": 5.37, "hole_polaron_binding_meV": 331, "hole_polaron_mass_m_e": null, "mean_longitudinal_polar_phonon_meV": 57}, "ground_state": {"method": "r²SCAN", "program": "dft", "energy_above_hull_meV_per_atom": 0, "magnetic_order": "none"}, "notes_on_the_results": {"notes": ["ε∞ is 3.38 and ε₀ is 11.9, and 1/ε∞ − 1/ε₀, as a mean over directions, is 0.211. The longitudinal polar modes that screen most lie between 29 and 80 meV.", "Electrons, at Γ: the conductivity mass is 0.41, and α uses ⟨√m⟩² = 0.41. Summed over the polar modes, α is 2.14, and with a mean phonon of 57 meV the length √(ħ/2mω) is 12.8 Å. The polaron is bound by 125 meV, and its mass is 0.62.", "Holes, at the zone-boundary point k = (0.5, 0.5, 0): the conductivity mass is 2.4, and α uses ⟨√m⟩² = 2.6. Summed over the polar modes, α is 5.37, and with a mean phonon of 57 meV the length √(ħ/2mω) is 5.1 Å. The polaron is bound by 331 meV, and its mass is 14. With the band's anisotropy, the coupling is taken to add to the polaron's mass as α = 5.69 would in a round band. The polaron's mass counts as no value, since at so strong a coupling it rises steeply with any error in α, and the carrier may trap itself. Another valley at a point near k = (0, 0, 1.36), 0.08 eV further from the gap, is left out."]}, "run_times": {"this_property": ["r²SCAN DFPT Γ-point phonons, permittivity and Born charges with their ground state (22 atoms, 32 k-points, further k-points of its own for the field's response): 42 s on 16 vCPUs (AMD EPYC).", "r²SCAN single point with band energies, 2 runs (22 atoms, 32 k-points): 10 s (bands at 56 k-points) and 15 s (bands at 105 k-points) on 16 vCPUs (AMD EPYC).", "r²SCAN single point with band energies, 2 runs (22 atoms, 32 k-points, bands at 6 k-points): 12 s each on 4 vCPUs (AMD EPYC).", "Together these used 19 vCPU-minutes."]}}